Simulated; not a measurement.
{"formula": "CsBi2CuBr8", "space_group": "P-1", "property": "one free layer's structure and bands, and the energy to peel it off the crystal", "method": {"name": "r²SCAN+rVV10, with HSE06 for the gap that is marked so", "program": "dft", "known_error": "In our tests its exfoliation energies lay within the wide scatter of measurements for three crystals and 35% under the one measurement for a fourth, the gaps of 11 monolayers were on average a fifth narrower than tunnelling spectra give on a substrate (which itself narrows them), and the ionisation energies of three dichalcogenides were within 0.15 eV of the usual values on a substrate, so that with the narrow gaps their affinities came out 0.4 to 0.6 eV too large, while wide-gap BN's ionisation energy was 1.5 eV too small. Those tests were all without HSE06."}, "notes": ["Here k is in the reciprocal vectors of the layer's cell.", "The layer's other figures leave out spin–orbit coupling.", "The shortest contact between the crystal's layers is Br–Br.", "The layer was relaxed with about 14 Å of vacuum between its images, keeping its symmetry, and wasn't tested for distortions or unstable vibrations. Its cell is converged to about 0.3% by its stress, with any steps made between relaxations in fixed cells.", "The space group and the ground state are the bulk crystal's, as are the sizes of the errors in the later notes, though their warnings about the method hold for the layer too.", "The remaining notes are on the crystal's structure and ground state.", "r²SCAN binds monovalent Cu in halides too weakly against divalent Cu and the metal, by 0.3 to 0.5 eV for each Cu atom in our tests against measurement. So it makes the real CuCl, CuBr and CuI unstable, and halides with less Cu too stable.", "r²SCAN+rVV10 puts Cu's and Ag's filled d levels too high, so such a compound's gap is typically 1 to 2 eV too narrow, and can close.", "With spin–orbit coupling a gap in r²SCAN+rVV10 is usually too narrow, so it needn't be nearer the real one than the gap without."], "caution": "Some of these results are doubtful; see the notes after them.", "values": {"exfoliation_energy_meV_per_Å2": 8.8, "exfoliation_energy_meV_per_atom": 53, "layer_band_gap_eV": 1.95, "layer_gap_is_direct": null, "layer_least_direct_gap_eV": 1.97, "layer_least_direct_gap_at": "Γ", "layer_band_gap_hse06_eV": 2.99, "layer_band_gap_with_spin_orbit_eV": 1.33, "layer_ionisation_energy_eV": 6.3, "layer_electron_affinity_eV": 4.36, "layer_magnetic_order": "none", "layer_thickness_between_outermost_nuclei_Å": 4.26, "layer_strain_when_freed_percent": {"least": -2.7, "greatest": 1.5}, "layer_spacing_in_the_crystal_Å": 6.14, "shortest_contact_between_layers_Å": 3.74}, "structure": {"free_layer": {"layer_group_in_its_standard_setting": "p-1", "cell": {"a": 8.326, "b": 8.912, "gamma": 107.52}, "columns": ["element", "x", "y", "height_Å"], "atoms": [["Cs", 0.0, 0.0, 0.0], ["Bi", 0.2616, 0.5241, -0.153], ["Bi", 0.7383, 0.4759, 0.153], ["Cu", 0.5, 0.0, 0.0], ["Br", 0.2088, 0.3118, -2.13], ["Br", 0.0198, 0.6408, -1.567], ["Br", 0.6728, 0.1651, -1.428], ["Br", 0.5846, 0.6749, -1.384], ["Br", 0.4154, 0.3251, 1.384], ["Br", 0.3272, 0.8349, 1.428], ["Br", 0.9802, 0.3592, 1.567], ["Br", 0.7912, 0.6883, 2.13]], "relaxed_in": "r²SCAN+rVV10"}, "bulk_crystal": {"cell": {"a": 6.486, "b": 8.274, "c": 8.986, "alpha": 74.65, "beta": 71.72, "gamma": 89.62}, "sites": [["Cs", "1a", 0, 0, 0], ["Bi", "2i", 0.0048, 0.2648, 0.4719], ["Cu", "1c", 0, 0.5, 0], ["Br", "2i", 0.231, 0.6872, 0.7867], ["Br", "2i", 0.2321, 0.585, 0.2693], ["Br", "2i", 0.249, 0.0418, 0.2951], ["Br", "2i", 0.3191, 0.241, 0.6111]], "relaxed_in": "r²SCAN+rVV10", "starting_structure": "a calculated one from the Alexandria database"}}, "ground_state": {"method": "r²SCAN+rVV10", "program": "dft", "energy_above_hull_meV_per_atom": 87, "magnetic_order": "none"}, "notes_on_the_results": {"notes": ["The layer's gap comes out indirect, with its valence top at k = (0.5, 0) and its conduction bottom at Γ, but by under 0.1 eV, too little for the method to settle.", "In HSE06, by the DFT code, at the same positions and without spin–orbit coupling, the layer's gap is 2.99 eV, direct or nearly so. The crystal's gap in HSE06 is 2.71 eV.", "In the DFT code's r²SCAN+rVV10, the layer's gap is 1.33 eV with spin–orbit coupling and 1.95 eV without."]}, "run_times": {"this_property": ["r²SCAN+rVV10 single point, 11 runs (12 atoms, 45 k-points): 3 to 15 s each on 16 vCPUs, summing to 95 s.", "r²SCAN+rVV10 single point, 3 runs (12 atoms, cell with vacuum): from 20 s to 24 s (both of those: 9 k-points) on 4 vCPUs (Intel Xeon), summing to 66 s.", "r²SCAN+rVV10 relaxation in a fixed cell, 7 runs (12 atoms, 9 k-points, cell with vacuum): from 7 s to 20 s (both of those: 5 steps) on 16 vCPUs, summing to 1.7 min.", "r²SCAN+rVV10 single point with band energies, 4 runs (12 atoms, 9 k-points, cell with vacuum): from 13 s to 47 s (both of those: bands at 57 k-points) on 16 vCPUs, summing to 1.7 min.", "HSE06 single point with band energies, 2 runs (12 atoms): 20 s (36 k-points, bands at 6 k-points) and 22 s (4 k-points, bands at 2 k-points, cell with vacuum) on 32 vCPUs.", "r²SCAN+rVV10+SOC single point with band energies, 2 runs (12 atoms, 6 k-points, cell with vacuum): 29 s (with a search for the band edges over many further k-points) and 32 s (bands at 13 k-points) on 16 vCPUs (Intel Xeon).", "Together these used 2.1 vCPU-hours."]}}